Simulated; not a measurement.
{"formula": "CrSnSbO6", "space_group": "P4_2nm", "property": "relaxed structure and formation energy", "method": {"name": "r²SCAN+U (U = 1 eV on Cr)", "program": "dft", "known_error": "On oxides and halides with a U in our tests, it missed measured formation enthalpies by 0.03 eV per atom and volumes by 1% on average. Its competing phases and elements may have used any of our builds. Put on one zero, their energies agreed within 0.13 meV per atom in nine of ten, but about one magnetic run in fifty ended in another state."}, "notes": ["A learned potential took the relaxation's first steps, and DFT finished it. No distortion of lower symmetry was looked for, except any that an order of spins or orbitals brings, so the crystal may be unstable against one.", "The values with spin–orbit coupling rest on a further run, with no atom moved and the spins started along c. All the others leave it out.", "The hull is built from a list of measured and predicted phases of these elements, in the same method. Most of those were relaxed by a learned potential and then loosely by DFT, which in a few left the potential's cell as it was.", "The energies of the metals with a U, and of O₂, F₂ and Cl₂, each have a shift that is fitted to measured formation enthalpies.", "A label such as O1 counts that element's sites, in the structure's order.", "Our list of phases has no other structure of this formula, so none was compared.", "The relaxed crystal is itself among the listed phases, one from the Materials Project.", "Its gap is called direct or indirect in the zone of the magnetic cell, which is twice as large as the crystal's primitive cell and folds its bands.", "In our tests on oxides, the gap in r²SCAN with a U missed measured ones by 0.5 eV on average, and was about as often too wide as too narrow.", "r²SCAN+U can choose the wrong magnetic order, or give one to a crystal that really has none."], "values": {"formation_energy_eV_per_atom": -1.991, "energy_above_hull_meV_per_atom": 0, "band_gap_eV": 2.32, "gap_is_direct": false, "least_direct_gap_eV": 2.51, "density_g_per_cm3": 6.38, "volume_Å3_per_atom": 11.23, "magnetic_order": "antiferromagnetic", "kind_of_order_is_decided_in_this_method": true, "net_moment_μB_per_formula_unit": 0.0, "formation_energy_with_spin_orbit_eV_per_atom": -1.984, "band_gap_with_spin_orbit_eV": 2.32, "dimensions_of_bonding": 3, "is_polar": true, "nearest_neighbours_Å": {"Cr–O": 1.99, "Sb–O": 1.99, "Sn–O": 2.05}, "neighbours": {"Cr": "6 O (2 at 1.99 and 4 at 2.00 Å) [CrO₆ octahedron, angles 77 to 101°]", "Sn": "6 O (4 at 2.05 and 2 at 2.06 Å) [SnO₆ octahedron, angles 78 to 102°]", "Sb": "6 O at 1.99 Å [SbO₆ octahedron, angles 77 to 101°]", "O1": "1 Sb at 1.99 Å, 1 Cr at 2.00 Å and 1 Sn at 2.05 Å", "O2": "1 Sb at 1.99 Å, 1 Cr at 1.99 Å and 1 Sn at 2.06 Å", "O3": "1 Sb at 1.99 Å, 1 Cr at 2.00 Å and 1 Sn at 2.05 Å"}, "shortest_distances_of_other_pairs_Å": {"Cr–Sn": 3.1, "Sn–Sb": 3.11, "Cr–Sb": 3.12}, "lowest_mixture_of_other_formulas": [{"formula": "CrSbO4", "space_group": "I4_1md", "share_of_atoms": 0.667, "formation_energy_eV_per_atom": -1.996, "structure_is_by_analogy": true}, {"formula": "SnO2", "space_group": "P4_2/mnm", "share_of_atoms": 0.333, "formation_energy_eV_per_atom": -1.968, "structure_is_from": "the Materials Project"}], "energy_above_that_mixture_meV_per_atom": -4}, "structure": {"cell": {"a": 4.654, "c": 9.33}, "sites": [["Cr", "2a", 0, 0, 0], ["Sn", "2a", 0, 0, 0.3325], ["Sb", "2a", 0, 0, 0.666], ["O", "4c", 0.1884, 0.1884, 0.8322], ["O", "4c", 0.197, 0.197, 0.5044], ["O", "4c", 0.1973, 0.1973, 0.1627]], "relaxed_in": "r²SCAN+U (U = 1 eV on Cr)", "before_relaxation": {"source": "a calculated one from the Materials Project", "space_group": "P4_2nm", "cell": {"a": 4.723, "c": 9.467}, "sites": [["Cr", "2a", 0, 0, 0], ["Sn", "2a", 0, 0, 0.3323], ["Sb", "2a", 0, 0, 0.6659], ["O", "4c", 0.1878, 0.1878, 0.8318], ["O", "4c", 0.1959, 0.1959, 0.5043], ["O", "4c", 0.1973, 0.1973, 0.1628]]}}, "notes_on_the_results": {"notes": ["Through its 6 O, Cr shares edges with 1 Sn and 1 Sb, and corners with 4 Sn and 4 Sb. Through its 6 O, Sn shares edges with 1 Cr and 1 Sb, and corners with 4 Cr and 4 Sb. Through its 6 O, Sb shares edges with 1 Cr and 1 Sn, and corners with 4 Cr and 4 Sn.", "The formation energy is relative to Cr's fitted energy, grey Sn, rhombohedral Sb and O₂'s fitted energy.", "Occupations of the d shells' natural orbitals, out of 1 for each spin, with U = 1 eV on Cr: Cr, majority 0.98 × 3, 0.30, 0.29 and minority 0.23 × 2, 0.09 × 2, 0.05."]}, "run_times": {"relaxation_and_ground_state": ["The learned potential PET-OMat, first guess at the structure, which DFT may not use (18 atoms): 9 s on 4 vCPUs (Intel Xeon).", "r²SCAN+U single point, 8 runs: from 7 s (18 atoms, 75 k-points, light settings) to 26 s (36 atoms, 32 k-points, spin-polarised, light settings) on 4 vCPUs (AMD EPYC), summing to 2.6 min.", "r²SCAN+U single point, 5 runs (spin-polarised): from 13 s (36 atoms, 32 k-points, light settings) to 51 s (36 atoms, 96 k-points) on 16 vCPUs (AMD EPYC), summing to 1.9 min.", "r²SCAN+U relaxation (18 atoms, 75 k-points, spin-polarised, 6 steps): 14 s on 16 vCPUs (AMD EPYC).", "r²SCAN+U single point with band energies, 3 runs (36 atoms, spin-polarised): from 27 s (24 k-points, bands at 12 k-points) to 1.9 min (96 k-points, bands at 71 k-points) on 16 vCPUs (AMD EPYC), summing to 3.3 min.", "r²SCAN+U+SOC single point with band energies (36 atoms, 24 k-points, bands at 12 k-points): 5.2 min on 16 vCPUs (AMD EPYC).", "Together these used 3.0 vCPU-hours."]}}